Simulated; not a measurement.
{"title": "Selective deposition: binding and first reactions of FC₆H₄NH₂ [4-fluoroaniline] on bare Cu(111)", "notation": "A star marks what is bound to the surface.", "series": [{"series": "Selective deposition: FC₆H₄NH₂ [4-fluoroaniline] on each surface", "what_changes": "the surface"}, {"series": "Selective deposition: each inhibitor on bare Cu(111)", "what_changes": "the inhibitor"}], "method": {"slab": "The slab was cut from the bulk crystal, with 4 atomic layers. The lowest 2 are held at the bulk's places. For this record DFT relaxed all but the 32 held atoms of the slab's 64 (Cu₆₄), in a periodic cell of 10.07 by 10.07 Å at 120° (0.88 nm²) that is 27.5 Å high.", "dft": "Plane-wave PAW DFT, with a cutoff of 570 eV (around which the plane waves fade out), a 4×4 mesh of k-points shifted from Γ by 0.5 and 0.5 of a step, Gaussian smearing of 0.2 eV and a dipole correction. Each gas is one molecule in a box, at the same cutoff. Structures were converged on r²SCAN+rVV10's own forces, to 0.03 eV/Å unless a doubt says otherwise, by our optimiser, in which a learned potential only chooses the next point. Each energy is then a single point with a search for lower electronic states, magnetic ones included. The values in optB88-vdW, rev-vdW-DF2 and RPBE are such single points on r²SCAN+rVV10's structures, and not those methods' own minima or saddles. RPBE has no dispersion term, so can put a state that dispersion binds, as it does a large adsorbed molecule, far too high.", "search_for_poses": "Poses of the whole molecule were proposed by the learned potential PET-MAD-S 1.6.0 and another learned potential, from 240 starts and by brief heating. DFT relaxed 6 of the lowest. The bound state is the lowest that stayed whole, of those and of the reactions' own starts, and a lower one may exist.", "search_for_reactions": "The sorts of reaction were chosen by rule, from the molecule's groups and the face's sites. Each was searched with the potential PET-MAD (PET-MAD-S 1.6, learned from r²SCAN without spin), with D3(BJ) added, from many docked starts at a few sites of each kind and from the lowest poses, by climbing from half-made bonds and by driving them. DFT followed the likeliest paths of the likeliest sorts, going by their tops and by how firmly their products are held. A product is its own path's, and a lower one may lie at another site. A saddle has a negative curvature in DFT, and was followed down on both sides. No barrier was searched for between the gas, the bound state and a path's own start. A lower path, or another reaction altogether, may exist.", "warnings": "The optimiser's points go through the program's interface for dynamics, which can warn of a trajectory's energy whenever the search jumps to an unrelated structure. A real change of electronic state at a given structure shows against its single point, and is then listed as a doubt.", "states": "All of these are r²SCAN+rVV10's, unless a key names another method. An atom's number is its place in the cell, and a bonded neighbour is any atom within about 1.3 times the sum of the covalent radii, which at a saddle can be a mere contact. Energies count from the surface before the step, with any arriving gas far away. An imaginary wavenumber is from DFT's curvature along a direction that the optimiser's model gave, so its size is a lower limit. Where a molecule has no bound empty level, its LUMO is a state of its box. A d band's centre is taken from 10 eV below the Fermi level to 5 eV above. The dipole is the whole cell's, and is positive where its positive end is on top. Lists of vibrations hold the other atoms still, and so can give a smaller imaginary one. Positions are those of the molecule and the atoms that hold it, with the vacuum along +z."}, "known_errors": ["This method's transition states missed our check against measurements: r²SCAN+rVV10 put 18 of 19, mostly of small molecules on silicon and metals, lower against the gas than experiments do, and was off by 0.38 eV on average (76% of their mean size, or 3.7 decades in a rate at 250 °C), and rev-vdW-DF2 by 0.30 eV (59%). A second check judged r²SCAN+rVV10's mean errors by pass marks that we fixed beforehand. Its measurements are mostly of small molecules, and its desorptions mostly of weakly bound ones, near 200 K. The 55 free-energy barriers to desorption from metals were 22% off, mostly too high, which passes, but is no better than guessing one value for all (rev-vdW-DF2 was 30% off, mostly too low, and misses). Without Au and Ag r²SCAN+rVV10's error is 32%, which would miss. The 31 on bare oxides and graphite were 18% off, which passes (rev-vdW-DF2 was 29% off, and misses). The 20 prefactors of desorption were 1.5 decades off, mostly too high, which only just passes, but is no better than guessing one value for all. The 16 free-energy barriers to a first reaction on metals were 26% off, mostly too low, which misses (rev-vdW-DF2 was 26% off, mostly too low, and misses). The 14 free-energy barriers to a layer's decomposition on metals were 51% off, mostly too high, which misses, and is no better than guessing one value for all (rev-vdW-DF2 was 50% off, and misses). The worst was four times too high, in a perfect layer that left its fragments no free site, and 3 more layers gave no value. The 10 chances that a precursor reacts at a collision were 4.2 decades off, too high in 8, which misses, and is no better than guessing one value for all (rev-vdW-DF2 was 4.0 decades off, too high in 8, and misses). About half of those references are our estimates from the dose that saturates a face, whereas the calculation is for its best site. The 12 chances that H₂ or CH₄ reacts at a collision with a metal were 1.6 decades off, too high in 12, which passes (rev-vdW-DF2 was 1.0 decades off, too high in 10, and passes). The 43 full layers' densities were 27% off, which misses. On metals the outcome was right for 42 of 43 molecules that react on heating, and 18 of 27 that leave whole, which misses. Another 5 of its slowest cases hadn't ended. No rate was checked for a precursor of Mo, Ru or Hf, on a native oxide, or for any precursor on a layer.", "In r²SCAN+rVV10, 39 bound states moved by 0.02 eV on average (1% of the binding), and by 0.2 eV at most. The tops of 34 fastest reactions moved by 0.11 eV (11% of the barrier): four were lower by 0.1 to 0.5 eV, and three were higher, the worst by 0.8 and 1.2 eV. Once a slower reaction's top fell by 0.5 eV, which made it the fastest. Both searches share their potentials and their rules for sites, so they can miss the same path.", "Outside the rates, energies are electronic ones, extrapolated to no smearing, with no zero-point, thermal or entropy terms and no spin–orbit coupling. They hold for this slab and coverage, and the slab's size wasn't varied for this case.", "The face is one ideal slab, without steps, defects or impurities other than any that its description names, and it carries one such molecule in each cell.", "These are calculated steps on ideal slabs, and no forecast of whether or where a film grows, even where the methods agree. A rule that we built on such steps called 22 of 50 published cases of selective deposition rightly (44%), where always saying “no selectivity” gets 25."], "binding": {"value": {"quantity": "adsorption energy, which is negative where it binds. With its sign turned it's the barrier to desorption, if none lies in the way of adsorption", "eV": {"r²SCAN+rVV10": -1.18, "optB88-vdW": -0.99, "rev-vdW-DF2": -0.88, "RPBE": 0.42}, "agreement": "The slab's 3 methods with dispersion agree on the sign, and span 0.30 eV, or 25% of r²SCAN+rVV10's value. RPBE, without dispersion, has the opposite sign to r²SCAN+rVV10."}, "relaxed_poses_above_the_lowest_in_r²SCAN+rVV10_eV": "0.00, 0.00, 0.00, 0.12, 0.12, 0.17. These are the relaxations' own energies, before any search for a lower magnetic state.", "held_by": "1 bond between its N and the face's Cu", "shortest_distances_Å": {"its N to the face's Cu": 2.19}, "states": {"the surface alone": {"bonded_neighbours_Å": {"Cu57": "9 Cu at 2.50 to 2.52", "Cu58": "9 Cu at 2.50 to 2.52"}, "bader_charges_e": {"Cu57": -0.03, "Cu58": -0.03}, "work_function_eV": 4.93, "d_band_centres_from_the_fermi_level_eV": {"Cu57": -2.64, "Cu58": -2.64}, "dipole_e_Å": 0.0}, "the free molecule": {"bonded_neighbours_Å": {"N65": "H74 1.01, H73 1.01, C66 1.39", "C67": "H75 1.08, C68 1.39, C66 1.40", "F70": "C69 1.35"}, "bader_charges_e": {"N65": -1.14, "C67": -0.01, "F70": -0.69}, "homo_lumo_gap_eV": {"r²SCAN+rVV10": 3.95}}, "the bound molecule": {"bonded_neighbours_Å": {"Cu57": "9 Cu at 2.48 to 2.57", "Cu58": "N65 2.19, 9 Cu at 2.52 to 2.57", "N65": "H74 1.01, H73 1.01, C66 1.42, Cu58 2.19", "C67": "H75 1.08, C68 1.39, C66 1.40", "F70": "C69 1.34"}, "bader_charges_e": {"Cu57": 0.01, "Cu58": 0.13, "N65": -1.14, "C67": -0.03, "F70": -0.69, "sum over the atoms from the gas": 0.04}, "work_function_eV": 3.86, "dipole_e_Å": 0.53}}, "vibrations": {"method": "r²SCAN+rVV10, harmonic, with imaginary wavenumbers written as negative", "moving_atoms": "C6H6FN", "zero_point_energy_less_the_reactants_eV": 0.03, "wavenumbers_per_cm": [3563, 3471, 3190, 3189, 3151, 3150, 1632, 1627, 1622, 1527, 1455, 1381, 1319, 1258, 1239, 1171, 1140, 1084, 1024, 936, 925, 887, 852, 812, 802, 751, 703, 647, 513, 510, 467, 428, 413, 386, 328, 228, 123, 91, 63, 55, 37, 16]}, "positions_Å": "Cu57 -5.04 5.79 12.13; Cu58 -6.33 8.01 12.25; N65 -6.28 7.99 14.44; C66 -5.11 7.29 14.86; C67 -5.15 5.90 15.00; C68 -3.98 5.20 15.29; C69 -2.80 5.90 15.44; F70 -1.67 5.23 15.72; C71 -2.74 7.28 15.30; C72 -3.91 7.98 15.01; H73 -6.29 8.96 14.73; H74 -7.14 7.54 14.73; H75 -6.08 5.37 14.88; H76 -3.99 4.13 15.39; H77 -1.79 7.80 15.41; H78 -3.88 9.06 14.90"}, "reactions": [{"sort": "scission of its N–H bond", "equation": "FC₆H₄NH₂ → C₆H₅FN* + H*, by N–H scission", "reacting_bonds": {"where_the_path's_search_began": "with the molecule's H brought to a Cu atom bonded to nine Cu, and its N to a Cu atom bonded to nine Cu", "bonds_to_break": ["N65–H74"], "pairs_that_the_search_drew_together": ["H74–Cu58", "N65–Cu62"]}, "outcome": "One saddle was found on the path. The product has a lower form, which a learned potential found and DFT relaxed, and the way to it wasn't calculated. The reaction energy is that form's.", "values": [{"quantity": "barrier, from the bound molecule to the highest saddle", "eV": {"r²SCAN+rVV10": 1.48, "optB88-vdW": 1.72, "rev-vdW-DF2": 1.6, "RPBE": 2.0}, "agreement": "The slab's 3 methods with dispersion span 0.24 eV, or 16% of r²SCAN+rVV10's value."}, {"quantity": "energy of the highest saddle, from the reactants apart", "eV": {"r²SCAN+rVV10": 0.3, "optB88-vdW": 0.73, "rev-vdW-DF2": 0.72, "RPBE": 2.42}, "agreement": "The slab's 3 methods with dispersion agree on the sign, and span 0.43 eV, or 143% of r²SCAN+rVV10's value. RPBE, without dispersion, has the same sign as r²SCAN+rVV10."}, {"quantity": "reaction energy with all the products on the surface, from the reactants apart", "eV": {"r²SCAN+rVV10": -0.79, "optB88-vdW": -0.32, "rev-vdW-DF2": -0.28, "RPBE": 1.25}, "agreement": "The slab's 3 methods with dispersion agree on the sign, and span 0.51 eV, or 65% of r²SCAN+rVV10's value. RPBE, without dispersion, has the opposite sign to r²SCAN+rVV10."}], "states": [{"state": "the path's start", "is": "a minimum", "energy_eV": -1.05, "lengths_Å": {"N65–H74": 1.01, "H74–Cu58": 3.21, "N65–Cu62": 2.93}, "bonded_neighbours_Å": {"Cu58": "9 Cu at 2.50 to 2.52", "Cu62": "9 Cu at 2.49 to 2.54", "N65": "H74 1.01, H73 1.01, C66 1.38", "H74": "N65 1.01"}, "bader_charges_e": {"Cu58": -0.06, "Cu62": -0.01, "N65": -1.19, "H74": 0.41, "sum over the atoms from the gas": 0.02}, "work_function_eV": 4.29, "dipole_e_Å": 0.32}, {"state": "the saddle", "is": "a saddle", "energy_eV": 0.3, "lengths_Å": {"N65–H74": 1.64, "H74–Cu58": 1.87, "N65–Cu62": 2.34}, "imaginary_wavenumber_per_cm": 1048, "bonded_neighbours_Å": {"Cu58": "9 Cu at 2.48 to 2.55", "Cu62": "H74 1.75, 9 Cu at 2.49 to 2.60", "N65": "H73 1.02, C66 1.35", "H74": "Cu62 1.75"}, "bader_charges_e": {"Cu58": 0.04, "Cu62": 0.14, "N65": -1.12, "H74": -0.03, "sum over the atoms from the gas": -0.46}, "work_function_eV": 4.32, "dipole_e_Å": 0.31, "other_bonds_since_the_reactants": "Cu50–C72 and Cu61–C67 formed"}, {"state": "the path's end", "is": "a minimum", "energy_eV": -0.58, "lengths_Å": {"N65–H74": 3.04, "H74–Cu58": 1.69, "N65–Cu62": 2.02}, "bonded_neighbours_Å": {"Cu58": "H74 1.69, 9 Cu at 2.50 to 2.55", "Cu62": "H74 1.77, N65 2.02, 9 Cu at 2.52 to 2.70", "N65": "H73 1.02, C66 1.39, Cu62 2.02, Cu50 2.18", "H74": "Cu58 1.69, Cu57 1.70, Cu62 1.77"}, "bader_charges_e": {"Cu58": 0.08, "Cu62": 0.31, "N65": -1.19, "H74": -0.3, "sum over the atoms from the gas": -0.78}, "work_function_eV": 4.27, "dipole_e_Å": 0.33, "other_bonds_since_the_reactants": "Cu50–N65, Cu50–C66, Cu57–H74 and Cu62–H74 formed"}, {"state": "the settled product", "bonded_neighbours_Å": {"Cu58": "H74 1.73, 9 Cu at 2.50 to 2.57", "Cu62": "N65 2.00, 9 Cu at 2.50 to 2.63", "N65": "H73 1.02, C66 1.42, Cu62 2.00, Cu50 2.02", "H74": "Cu53 1.73, Cu57 1.73, Cu58 1.73"}, "bader_charges_e": {"Cu58": 0.08, "Cu62": 0.2, "N65": -1.18, "H74": -0.31}, "work_function_eV": 4.2, "dipole_e_Å": 0.36}], "vibrations_at_its_top": {"method": "r²SCAN+rVV10, harmonic, with imaginary wavenumbers written as negative", "moving_atoms": "C6H6FN", "zero_point_energy_less_the_reactants_eV": -0.26, "wavenumbers_per_cm": [3433, 3168, 3163, 3150, 3140, 1564, 1524, 1481, 1400, 1345, 1309, 1298, 1222, 1157, 1147, 1069, 1001, 982, 901, 897, 832, 796, 781, 764, 739, 679, 627, 621, 512, 455, 453, 394, 356, 332, 193, 159, 147, 90, 70, 55, 38, -1057]}, "positions_Å": {"the saddle": "Cu50 8.82 8.05 12.22; Cu58 3.76 7.98 12.17; Cu61 7.53 5.76 12.20; Cu62 6.25 8.02 12.18; N65 6.08 7.81 14.50; C66 7.32 7.28 14.49; C67 7.45 5.85 14.45; C68 8.70 5.23 14.65; C69 9.83 6.02 14.80; F70 11.01 5.43 15.09; C71 9.77 7.41 14.74; C72 8.54 8.04 14.52; H73 6.09 8.83 14.57; H74 5.10 7.31 13.29; H75 6.55 5.26 14.59; H76 8.77 4.16 14.78; H77 10.67 7.99 14.91; H78 8.47 9.11 14.65", "the settled product": "Cu50 8.82 8.06 12.19; Cu53 2.51 5.83 12.19; Cu57 4.99 5.82 12.14; Cu58 3.76 8.00 12.19; Cu62 6.29 8.04 12.29; N65 7.60 7.87 13.79; C66 7.89 6.63 14.42; C67 6.89 5.66 14.60; C68 7.18 4.40 15.13; C69 8.48 4.12 15.49; F70 8.78 2.90 15.98; C71 9.50 5.06 15.38; C72 9.20 6.31 14.85; H73 7.75 8.65 14.42; H74 3.76 6.54 13.13; H75 5.86 5.94 14.41; H76 6.41 3.65 15.26; H77 10.50 4.80 15.68; H78 9.98 7.06 14.75"}}, {"sort": "scission of one of its C–H bonds", "equation": "FC₆H₄NH₂ → C₆H₅FN* + H*, by C–H scission", "reacting_bonds": {"where_the_path's_search_began": "at a C bonded to two C and one H, with the molecule's H brought to a Cu atom bonded to nine Cu, and its C to a Cu atom bonded to nine Cu", "bonds_to_break": ["C67–H75"], "pairs_that_the_search_drew_together": ["H75–Cu57", "C67–Cu61"]}, "outcome": "One saddle was found on the path.", "values": [{"quantity": "barrier, from the bound molecule to the highest saddle", "eV": {"r²SCAN+rVV10": 1.46, "optB88-vdW": 1.61, "rev-vdW-DF2": 1.48, "RPBE": 1.38}, "agreement": "The slab's 3 methods with dispersion span 0.15 eV, or 10% of r²SCAN+rVV10's value."}, {"quantity": "energy of the highest saddle, from the reactants apart", "eV": {"r²SCAN+rVV10": 0.28, "optB88-vdW": 0.62, "rev-vdW-DF2": 0.6, "RPBE": 1.81}, "agreement": "The slab's 3 methods with dispersion agree on the sign, and span 0.34 eV, or 121% of r²SCAN+rVV10's value. RPBE, without dispersion, has the same sign as r²SCAN+rVV10."}, {"quantity": "reaction energy with all the products on the surface, from the reactants apart", "eV": {"r²SCAN+rVV10": -0.52, "optB88-vdW": -0.06, "rev-vdW-DF2": -0.07, "RPBE": 1.25}, "agreement": "The slab's 3 methods with dispersion agree on the sign, and span 0.46 eV, or 88% of r²SCAN+rVV10's value. RPBE, without dispersion, has the opposite sign to r²SCAN+rVV10."}], "states": [{"state": "the saddle", "is": "a saddle", "energy_eV": 0.28, "lengths_Å": {"C67–H75": 1.67, "H75–Cu57": 1.64, "C67–Cu61": 3.3}, "imaginary_wavenumber_per_cm": 985, "bonded_neighbours_Å": {"Cu57": "H75 1.64, C67 2.02, 9 Cu at 2.51 to 2.58", "Cu61": "9 Cu at 2.49 to 2.54", "C67": "C68 1.40, C66 1.40, Cu57 2.02", "H75": "Cu57 1.64"}, "bader_charges_e": {"Cu57": 0.17, "Cu61": 0.0, "C67": -0.18, "H75": -0.1, "sum over the atoms from the gas": -0.28}, "work_function_eV": 3.98, "dipole_e_Å": 0.47, "other_bonds_since_the_reactants": "Cu58–N65 formed"}, {"state": "the path's end", "is": "a minimum", "energy_eV": -0.52, "lengths_Å": {"C67–H75": 2.97, "H75–Cu57": 1.76, "C67–Cu61": 2.84}, "bonded_neighbours_Å": {"Cu57": "H75 1.76, C67 2.06, 9 Cu at 2.48 to 2.72", "Cu61": "9 Cu at 2.44 to 2.54", "C67": "C66 1.41, C68 1.41, Cu57 2.06, Cu62 2.17", "H75": "Cu56 1.71, Cu53 1.71, Cu57 1.76"}, "bader_charges_e": {"Cu57": 0.25, "Cu61": 0.04, "C67": -0.27, "H75": -0.32, "sum over the atoms from the gas": -0.67}, "work_function_eV": 3.99, "dipole_e_Å": 0.47, "other_bonds_since_the_reactants": "Cu53–H75, Cu56–H75, Cu57–C67, Cu58–N65 and Cu62–C67 formed"}]}], "rates": {"about": "Rates are by transition-state theory, from each named method's energies on r²SCAN+rVV10's structures, with a value for each temperature. The spread is the range of the methods' logarithms. rev-vdW-DF2 and optB88-vdW are close kin, so their agreement shows little. Gases are ideal, with their translation, rigid rotation, symmetry number and spin. Calculated vibrations are r²SCAN+rVV10's harmonic ones, of the whole molecule and of the surface's light atoms that it engages. A small imaginary one counts as real, and any under 50 cm⁻¹ is raised to that. Every site is taken to cover 0.2 nm², to match the calculated one, to ignore its neighbours and to trap each molecule that strikes it while it's empty. Desorption follows from that by detailed balance. “At once” marks a constant over kT/h, about 10¹³ s⁻¹, where this theory fails and no spread is given. A reaction's rate is how fast an unreacted site is converted for good, if that were its only reaction. A product can fall back until its by-product leaves, or until a further step uses it up, which is assumed to take a second. Only the time that a site spends unreacted is counted, so a rate can exceed that step's. An H atom that splits off an arriving molecule on a metal is assumed not to return. The rate includes the wait for a molecule, so it can't exceed the collisions, and methods that all reach that limit may still differ on the barrier. Tunnelling, other conformers and a weakly bound molecule's free gliding are left out, so the spread isn't the whole error. These are single steps on an ideal face, and not rates of growth.", "celsius": [150, 250, 350, 450], "gas_pressure_Pa": 10, "log10_collisions_with_a_site_per_second": [4.4, 4.3, 4.3, 4.3], "the_whole_molecule": {"vibrations": "calculated", "entropy_of_adsorption_J_per_mol_K_at_250_C_and_1_bar": -178, "desorption": {"log10_prefactor_per_second_at_250_C": 17.4, "arrhenius_activation_energy_eV_at_250_C": {"r²SCAN+rVV10": 1.07, "rev-vdW-DF2": 0.77, "optB88-vdW": 0.88}, "log10_rate_constant_per_second": {"r²SCAN+rVV10": [4.6, 7.1, 8.7, 9.9], "rev-vdW-DF2": [8.2, 10.0, 11.2, 12.0], "optB88-vdW": [6.9, 8.9, 10.3, 11.2], "spread": [3.6, 2.9, 2.5, 2.1]}}, "log10_share_of_sites_taken_if_it_did_not_react": {"r²SCAN+rVV10": [-0.4, -2.8, -4.4, -5.6], "rev-vdW-DF2": [-3.8, -5.7, -6.9, -7.7], "optB88-vdW": [-2.5, -4.6, -6.0, -7.0], "spread": [3.4, 2.9, 2.5, 2.1]}}, "reactions": [{"equation": "FC₆H₄NH₂ → C₆H₅FN* + H*, by N–H scission", "note": "By r²SCAN+rVV10 at 150 °C its H could return within a second, so its rate holds only if that H is carried off.", "vibrations": "calculated", "over_its_transition_state_from_the_bound_molecule": {"log10_prefactor_per_second_at_250_C": 13.1, "arrhenius_activation_energy_eV_at_250_C": {"r²SCAN+rVV10": 1.24, "rev-vdW-DF2": 1.36, "optB88-vdW": 1.47}, "log10_rate_constant_per_second": {"r²SCAN+rVV10": [-1.6, 1.2, 3.1, 4.5], "rev-vdW-DF2": [-3.0, 0.1, 2.2, 3.7], "optB88-vdW": [-4.4, -1.1, 1.2, 2.9], "spread": [2.8, 2.3, 1.9, 1.6]}}, "log10_reverse_rate_constant_per_second": {"r²SCAN+rVV10": [1.4, 3.8, 5.4, 6.5], "rev-vdW-DF2": [2.5, 4.6, 6.1, 7.1], "optB88-vdW": [1.9, 4.1, 5.7, 6.8], "spread": [1.1, 0.8, 0.7, 0.6]}, "log10_chance_that_a_colliding_molecule_reacts_before_it_leaves": {"r²SCAN+rVV10": [-6.2, -5.9, -5.6, -5.4], "rev-vdW-DF2": [-11.2, -9.9, -9.0, -8.3], "optB88-vdW": [-11.3, -10.0, -9.1, -8.4], "spread": [5.1, 4.1, 3.5, 3.0]}, "log10_rate_per_site_per_second_if_it_were_the_only_reaction": {"r²SCAN+rVV10": [-2.0, -1.5, -1.3, -1.1], "rev-vdW-DF2": [-6.8, -5.6, -4.7, -4.0], "optB88-vdW": [-6.9, -5.7, -4.8, -4.1], "spread": [4.9, 4.2, 3.5, 3.0]}}, {"equation": "FC₆H₄NH₂ → C₆H₅FN* + H*, by C–H scission", "note": "By r²SCAN+rVV10 at 150 °C its H could return within a second, so its rate holds only if that H is carried off.", "vibrations": "calculated", "over_its_transition_state_from_the_bound_molecule": {"log10_prefactor_per_second_at_250_C": 12.8, "log10_rate_constant_per_second": {"r²SCAN+rVV10": [-2.4, 0.5, 2.5, 3.9], "rev-vdW-DF2": [-2.7, 0.2, 2.3, 3.7], "optB88-vdW": [-4.2, -1.0, 1.2, 2.9], "spread": [1.8, 1.5, 1.3, 1.0]}}, "log10_rate_per_site_per_second_if_it_were_the_only_reaction": {"r²SCAN+rVV10": [-2.9, -2.3, -2.0, -1.7], "rev-vdW-DF2": [-6.5, -5.4, -4.6, -4.0], "optB88-vdW": [-6.7, -5.6, -4.7, -4.1], "spread": [3.8, 3.3, 2.7, 2.4]}}]}, "run_times": ["placing of the adsorbate's starts, by geometry alone: 4 s on 4 vCPUs (AMD EPYC).", "relaxations with a learned potential, and not DFT, 2 runs (78 atoms): 1 to 33 s each on one shared H100.", "anneals by molecular dynamics, and relaxations with a learned potential, and not DFT, 3 runs (78 atoms): 38 to 58 s each on one shared H100.", "search for poses with the learned potential PET-MAD-S 1.6.0 and D3 (78 atoms): 1,654 s on 16 vCPUs (AMD EPYC).", "r²SCAN+rVV10 relaxation, with the learned potential PET-MAD choosing the steps, 9 runs (64 to 78 atoms): 93 to 911 s each on 16 vCPUs (AMD EPYC, Intel Xeon).", "r²SCAN+rVV10 single point, with a search for lower electronic states, 10 runs (64 to 78 atoms): 604 to 3,316 s each on 16 vCPUs (AMD EPYC, Intel Xeon).", "r²SCAN+rVV10 relaxation of a molecule in the DFT code, with the learned potential PET-MAD choosing the steps (14 atoms): 34 s on 8 vCPUs (AMD EPYC).", "r²SCAN+rVV10 single point of a molecule in the DFT code, with a search for lower electronic states (14 atoms): 46 s on 8 vCPUs (AMD EPYC).", "search for the step's paths with the learned potential PET-MAD and D3(BJ), 2 runs (78 atoms): 824 to 1,681 s each on 16 vCPUs (AMD EPYC, Intel Xeon).", "r²SCAN+rVV10 search for saddles and their ends in the DFT code, with the learned potential PET-MAD choosing the steps, 2 runs (78 atoms): 2,172 to 3,771 s each on 32 vCPUs (AMD EPYC, Intel Xeon).", "rev-vdW-DF2 single point, with a search for lower electronic states, 2 runs (64 to 78 atoms): 352 to 406 s each on 16 vCPUs (AMD EPYC, Intel Xeon).", "optB88-vdW single point, with a search for lower electronic states, 2 runs (64 to 78 atoms): 259 to 566 s each on 16 vCPUs (AMD EPYC).", "RPBE single point, with a search for lower electronic states, 2 runs (64 to 78 atoms): 323 to 382 s each on 16 vCPUs (AMD EPYC).", "rev-vdW-DF2 single point of a molecule in the DFT code, with a search for lower electronic states (14 atoms): 40 s on 8 vCPUs (Intel Xeon).", "optB88-vdW single point of a molecule in the DFT code, with a search for lower electronic states (14 atoms): 45 s on 8 vCPUs (Intel Xeon).", "RPBE single point of a molecule in the DFT code, with a search for lower electronic states (14 atoms): 59 s on 8 vCPUs (Intel Xeon).", "rev-vdW-DF2 single points on 3 structures in the DFT code, with a search for lower electronic states, 2 runs (78 atoms): 1,187 to 1,227 s each on 16 vCPUs (AMD EPYC).", "optB88-vdW single points on 3 structures in the DFT code, with a search for lower electronic states, 2 runs (78 atoms): 1,517 to 2,070 s each on 16 vCPUs (AMD EPYC).", "RPBE single points on 3 structures in the DFT code, with a search for lower electronic states, 2 runs (78 atoms): 963 to 1,457 s each on 16 vCPUs (AMD EPYC).", "r²SCAN+rVV10 force constants by finite differences in the DFT code, 5 runs (78 atoms): 4,512 to 14,623 s each on 16 vCPUs (AMD EPYC, Intel Xeon).", "r²SCAN+rVV10 force constants by finite differences in the DFT code (14 atoms): 1,684 s on 8 vCPUs (Intel Xeon)."]}